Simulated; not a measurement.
{"material": "amorphous La₂O₃", "defect": "interstitial Pt", "method": "These results are calculated by density functional theory, in the hybrid HSE06 unless a key names another functional. The film is modelled by 6 periodic cells, with no surface, which were chosen from 9 for a low energy and a wide gap. First the learned potential PET-MAD-S 1.6 quenched them from the melt at about 400 K/ps, with springs to keep hot anions from pairing. r²SCAN then aged each by keeping whichever of over 100 local disturbances lowered it, and r²SCAN+rVV10 relaxed it to zero stress. Plain r²SCAN then relaxed its atoms once more. Each site is a random hollow of a cell. The film only relaxes about the defect, and isn't melted or annealed with it, so an impurity that was there during growth may be bonded otherwise. The search can move the defect by a bond or more, and to another place at each charge. Our plane-wave PAW DFT code relaxed each charge at fixed volume and spin, first in r²SCAN (500 eV) from distorted starts and from the neighbouring charges' structures, and then in HSE06 (450 eV) from the best of those, and at some sites also from the bond that two holes make in the cell with nothing added, at Γ. Spin–orbit coupling and zero-point motion are left out. Charged cells have Kumagai and Oba's correction, and vertical levels that of Gake et al., both in our own code, with the film's dielectric constants from perturbation theory in r²SCAN, at Γ in one to three of its cells. A carrier that is trapped away from the defect gets a point charge of its own, even in a neutral cell. Where such a neutral has one pair and no spin, the defect's point charge is shifted by the dipole of the ions' moves. With a distant carrier the correction is rough, and can be off by more than the error stated below.", "known_error": "In our tests, mostly on vacancies, H and main-group guests in oxides and nitrides, a site's thermodynamic level in HSE06 moved by 0.05 eV in VASP at the same structures (root mean square), by 0.2 in a cell four times as large, and by 0.2 with 60% more starts, which moved a mean of six sites by 0.1. Most hardly moved, and a few by 1 eV or more. Those starts moved HSE06's vertical levels by 0.4 eV, and formation energies in both HSE06 and r²SCAN by 0.2, apart from two sites in Si₃N₄. Where we compared them, HSE06's gaps of such cells lay from about 1.5 eV under measured ones (SiO₂ and AlN) to about 1 over (Nb₂O₅), so whether a level near an edge is in a real film's gap isn't settled.", "check_against_measurements": "In HSE06, eleven vertical levels in amorphous oxides were 0.9 eV from measured absorption, photoemission and detrapping energies (root mean square), which misses our bar of 0.6, though an absorption also has the attraction that these leave out. The error in a change was 1.2 eV, against 2.1 for predicting none. HSE06's thermodynamic levels in two silicate glasses failed against redox potentials in melts: under 80% of pairs were in order, and changes were worse than predicting none. A melt compensates each charge and these cells don't, and the errors follow the defect's charge, by about 1 eV for each unit.", "definitions": "A level is the Fermi level at which two relaxed charges are equal in energy, whatever barrier lies between them. A vertical level keeps the atoms of its first charge, and has no attraction between electron and hole. Each method's edges are its own highest filled and lowest empty levels of the same cell with nothing added. They can be tail states, and they and the film's own traps can lie on the miscoordinated atoms that a fast quench leaves. U is the level at which a charge gains an electron less that at which it loses one. It is given only at sites where every carrier is on or beside the defect, and the spin on the Pt changes in both steps with no bond between anions made or broken, so its mean needn't be the difference of the mean levels. A carrier counts as spread if under about half of it lies in a sphere of 15 atoms' volume. So small a cell can't hold a shallow, hydrogen-like state. A state with no unpaired electron is spin-restricted. Each method has its own state of each charge, which is the lowest that it found before any correction, except that one with a spread carrier has to be 0.7 eV lower to count, and one with a carrier trapped elsewhere 0.5 eV. Charges that weren't tried can be lower, as the film itself can trap further carriers. A bond is any contact within 0.45 Å of the covalent radii's sum that no third atom bridges at over 80°. But two cations, or two anions, that have two N or O neighbours in common count as bonded only if they share a filled orbital near the gap. Formation energies have the Fermi level at the method's own valence edge, and exchange atoms with fcc Pt. They leave out what the glass itself gained, where undoing the defect shows a gain. If the Pt held all the change, its formal valence would be the charge. An atom's spin or share is that in its Voronoi cell. Where a state lists contacts between the film's cations, two that have an N or O neighbour in common appear only if they share a filled orbital near the gap. A real bond can be missing from that list.", "charges_tried": ["+4", "+3", "+2", "+1", "0", "−1"], "site": "5 of 6", "place_angstrom": [10.47, 8.49, 2.04], "the_host_cells_atoms_by_number_of_bonds_in_r2scan": {"La": {"5": 8, "6": 17, "7": 15, "8": 2}, "O": {"3": 3, "4": 47, "5": 12, "6": 1}}, "structure_before_relaxing_made_from_the_r2scan_host": {"lattice_angstrom": [[12.421, 0.421, 0.186], [0.425, 12.312, 0.241], [0.185, 0.238, 12.143]], "positions_angstrom": {"La1": [4.16, 7.69, 5.84], "La2": [9.65, 11.9, 9.86], "La3": [10.95, 7.91, 4.19], "La4": [7.41, 8.99, 4.88], "La5": [1.46, 9.87, 4.12], "La6": [0.98, 8.54, 7.6], "La7": [1.62, 6.64, 2.17], "La8": [3.49, 9.17, 10.96], "La9": [10.35, 8.55, 9.67], "La10": [2.48, 11.75, 0.96], "La11": [3.89, 10.97, 7.68], "La12": [0.43, 1.17, 6.45], "La13": [2.88, 1.97, 9.9], "La14": [11.09, 0.85, 3.43], "La15": [5.96, 11.67, 10.76], "La16": [8.38, 11.49, 2.75], "La17": [4.83, 6.02, 12.04], "La18": [8.47, 5.75, 6.68], "La19": [6.52, 2.39, 9.13], "La20": [6.88, 8.6, 8.55], "La21": [10.77, 6.17, 0.32], "La22": [4.8, 8.68, 2.32], "La23": [4.47, 5.54, 8.35], "La24": [11.04, 4.44, 4.1], "La25": [4.81, 12.5, 3.65], "La26": [1.34, 4.95, 6.2], "La27": [11.62, 10.38, 1.04], "La28": [1.58, 5.58, 10.2], "La29": [1.01, 11.6, 9.94], "La30": [7.2, 2.44, 3.92], "La31": [7.65, 8.65, 12.23], "La32": [7.83, 6.08, 2.73], "La33": [10.48, 10.85, 6.29], "La34": [9.29, 2.31, 6.63], "La35": [1.57, 3.12, 1.08], "La36": [8.09, 5.39, 10.48], "La37": [11.13, 4.41, 8.86], "La38": [4.08, 2.4, 6.28], "La39": [5.24, 2.47, 0.69], "La40": [7.07, 12.0, 6.69], "La41": [11.02, 2.14, 12.18], "La42": [4.62, 4.96, 3.65], "O43": [3.0, 7.71, 3.79], "O44": [6.21, 4.19, 10.94], "O45": [0.93, 1.55, 11.61], "O46": [8.65, 6.51, 12.48], "O47": [6.22, 6.57, 7.38], "O48": [10.91, 5.13, 6.61], "O49": [0.17, 11.58, 5.33], "O50": [8.94, 6.93, 8.77], "O51": [10.26, 6.12, 2.58], "O52": [5.58, 9.43, 6.55], "O53": [8.47, 3.92, 8.38], "O54": [4.4, 3.28, 8.46], "O55": [2.92, 3.92, 11.28], "O56": [3.86, 4.99, 5.91], "O57": [12.84, 6.0, 4.26], "O58": [6.54, 7.21, 10.6], "O59": [2.16, 9.82, 9.03], "O60": [6.74, 2.1, 6.32], "O61": [6.37, 0.97, 2.03], "O62": [1.81, 2.81, 5.64], "O63": [5.86, 7.16, 4.21], "O64": [1.36, 10.24, 11.85], "O65": [5.23, 9.75, 0.22], "O66": [5.13, 9.86, 9.39], "O67": [8.86, 0.67, 4.42], "O68": [4.46, 12.48, 5.9], "O69": [12.52, 8.84, 2.68], "O70": [11.47, 10.37, 8.65], "O71": [3.43, 11.86, 10.85], "O72": [0.65, 5.27, 0.39], "O73": [5.96, 6.87, 1.39], "O74": [3.56, 6.82, 10.21], "O75": [2.58, 9.47, 6.21], "O76": [9.76, 10.01, 4.17], "O77": [1.96, 0.55, 8.1], "O78": [4.83, 2.62, 4.08], "O79": [1.05, 4.01, 8.54], "O80": [11.15, 2.11, 8.19], "O81": [6.52, 4.14, 2.39], "O82": [6.75, 11.35, 4.43], "O83": [8.04, 13.15, 10.68], "O84": [10.39, 4.28, 11.19], "O85": [0.61, 11.32, 2.32], "O86": [4.95, 1.61, 10.93], "O87": [12.11, 9.07, 5.85], "O88": [11.63, 2.87, 2.13], "O89": [8.2, 9.97, 10.22], "O90": [8.64, 4.17, 4.69], "O91": [7.45, 9.22, 2.36], "O92": [10.29, 12.47, 1.75], "O93": [10.29, 8.6, -0.15], "O94": [3.28, 4.7, 1.86], "O95": [2.38, 6.64, 7.57], "O96": [11.16, 2.42, 5.19], "O97": [3.21, 1.4, 1.52], "O98": [11.44, 12.35, 11.29], "O99": [5.79, 12.6, 8.54], "O100": [9.22, 12.53, 7.67], "O101": [3.27, 7.61, 0.82], "O102": [3.46, 10.71, 2.91], "O103": [8.82, 7.14, 4.86], "O104": [11.84, 6.82, 9.96], "O105": [8.43, 9.8, 6.94], "Pt106": [10.47, 8.49, 2.04]}}, "gap_in_hse06_ev": 4.7, "gap_in_r2scan_ev": 3.69, "levels": [{"charges": "+4/+3", "above_valence_edge_in_hse06_ev": 0.34, "below_conduction_edge_in_hse06_ev": 4.36, "above_valence_edge_in_r2scan_ev": -0.23}, {"charges": "+3/+2", "above_valence_edge_in_hse06_ev": 0.74, "below_conduction_edge_in_hse06_ev": 3.96, "above_valence_edge_in_r2scan_ev": 0.19}, {"charges": "+2/+1", "above_valence_edge_in_hse06_ev": 2.44, "below_conduction_edge_in_hse06_ev": 2.25, "above_valence_edge_in_r2scan_ev": 1.68}, {"charges": "+1/0", "above_valence_edge_in_hse06_ev": 1.77, "below_conduction_edge_in_hse06_ev": 2.93, "above_valence_edge_in_r2scan_ev": 1.04}, {"charges": "0/−1", "above_valence_edge_in_hse06_ev": 4.36, "below_conduction_edge_in_hse06_ev": 0.34, "above_valence_edge_in_r2scan_ev": 3.46}, {"charges": "+2/0", "above_valence_edge_in_hse06_ev": 2.1, "below_conduction_edge_in_hse06_ev": 2.59, "above_valence_edge_in_r2scan_ev": 1.36}], "vertical_levels": [{"from_charge": "+4", "to_charge": "+3", "above_valence_edge_in_hse06_ev": 1.42, "below_conduction_edge_in_hse06_ev": 3.28}, {"from_charge": "+3", "to_charge": "+4", "above_valence_edge_in_hse06_ev": -0.51, "below_conduction_edge_in_hse06_ev": 5.2, "notes_on_hse06": ["Here it lies within the valence band."]}, {"from_charge": "+3", "to_charge": "+2", "above_valence_edge_in_hse06_ev": 1.76, "below_conduction_edge_in_hse06_ev": 2.94}, {"from_charge": "+2", "to_charge": "+3", "above_valence_edge_in_hse06_ev": -0.18, "below_conduction_edge_in_hse06_ev": 4.88, "notes_on_hse06": ["Here it lies within the valence band."]}, {"from_charge": "+1", "to_charge": "+2", "above_valence_edge_in_hse06_ev": 0.14, "below_conduction_edge_in_hse06_ev": 4.56}, {"from_charge": "+1", "to_charge": "0", "above_valence_edge_in_hse06_ev": 2.83, "below_conduction_edge_in_hse06_ev": 1.87}, {"from_charge": "0", "to_charge": "+1", "above_valence_edge_in_hse06_ev": 0.68, "below_conduction_edge_in_hse06_ev": 4.02}, {"from_charge": "−1", "to_charge": "0", "above_valence_edge_in_hse06_ev": 1.33, "below_conduction_edge_in_hse06_ev": 3.37}], "u_by_charge_in_hse06_ev": {"+3": 0.4, "+2": 1.7, "+1": -0.68, "0": 2.59}, "states_in_hse06": [{"charge": "+4", "unpaired_electrons": 2, "carriers": "on or beside the defect", "lowest_of_the_charges_tried_at_fermi_levels": "below 0.34 eV", "formation_energy_in_r2scan_ev": -1.57, "correction_included_in_hse06_ev": 1.91, "bonds_of_the_added_Pt": "O at 1.84, O at 1.87, O at 1.97, O at 2.02 Å", "atoms_with_most_spin": [{"atom": "Pt106", "spin": 0.88}, {"atom": "O93", "spin": 0.56, "from_the_added_atom_angstrom": 1.8, "bonds": "Pt at 1.84, La at 2.61, La at 2.93, La at 3.04, La at 3.16 Å"}, {"atom": "O76", "spin": 0.36, "from_the_added_atom_angstrom": 1.9, "bonds": "Pt at 1.87, La at 2.60, La at 2.68, La at 2.72, La at 2.91 Å"}], "other_minima": [{"uncorrected_energy_over_this_in_hse06_ev": 0.36, "unpaired_electrons": 0}, {"uncorrected_energy_over_this_in_hse06_ev": 1.77, "unpaired_electrons": 0}], "unpaired_electrons_tried_in_either_method": [0, 2, 4], "starts": {"HSE06": 3, "r²SCAN": 20}, "largest_force_ev_per_angstrom": 0.015, "relaxed_positions_of_atoms_that_moved_over_0.15_angstrom": {"La3": [11.06, 7.4, 4.9], "La7": [1.45, 6.65, 2.15], "La9": [10.19, 8.3, 9.69], "La10": [2.65, 11.75, 1.01], "La16": [8.37, 11.74, 2.66], "La18": [8.24, 5.66, 6.64], "La21": [10.7, 5.76, 0.33], "La22": [4.6, 8.61, 2.32], "La24": [10.96, 4.32, 3.94], "La27": [11.84, 10.66, 0.96], "La29": [1.23, 11.78, 10.0], "La31": [7.46, 8.64, 12.1], "La32": [7.67, 6.11, 2.9], "La33": [10.53, 10.75, 6.41], "La36": [8.0, 5.41, 10.31], "La42": [4.43, 4.83, 3.71], "O43": [2.78, 7.78, 3.78], "O44": [6.24, 4.23, 11.11], "O46": [9.08, 7.04, 11.5], "O48": [11.0, 5.52, 6.51], "O50": [8.83, 6.92, 8.56], "O51": [9.91, 5.8, 2.47], "O58": [6.37, 7.18, 10.53], "O63": [5.73, 7.25, 4.14], "O64": [1.56, 10.32, 11.88], "O67": [8.84, 0.66, 4.22], "O68": [4.62, 12.44, 5.93], "O69": [11.94, 8.7, 2.76], "O70": [11.29, 10.15, 8.6], "O73": [6.07, 6.93, 1.3], "O76": [9.8, 9.69, 4.15], "O77": [2.07, 0.65, 8.06], "O80": [11.19, 2.25, 8.13], "O81": [6.4, 4.21, 2.53], "O84": [10.29, 4.17, 11.13], "O89": [8.34, 9.87, 10.22], "O91": [8.0, 9.17, 2.28], "O93": [10.22, 8.63, 0.64], "O94": [3.09, 4.79, 1.93], "O104": [11.78, 6.72, 10.1], "Pt106": [9.96, 8.95, 2.43]}}, {"charge": "+3", "unpaired_electrons": 1, "carriers": "on or beside the defect", "lowest_of_the_charges_tried_at_fermi_levels": "above 0.34 eV and below 0.74 eV", "formation_energy_in_r2scan_ev": -1.8, "correction_included_in_hse06_ev": 1.19, "bonds_of_the_added_Pt": "O at 1.95, O at 1.96, O at 1.99, O at 2.04 Å", "atoms_with_most_spin": [{"atom": "Pt106", "spin": 0.51}, {"atom": "O93", "spin": 0.22, "from_the_added_atom_angstrom": 2.0, "bonds": "Pt at 1.96, La at 2.66, La at 2.72, La at 2.73, La at 2.95 Å"}, {"atom": "O91", "spin": 0.13, "from_the_added_atom_angstrom": 1.9, "bonds": "Pt at 1.95, La at 2.49, La at 2.67, La at 2.72, La at 3.01 Å"}], "unpaired_electrons_tried_in_either_method": [1, 3], "starts": {"HSE06": 2, "r²SCAN": 19}, "largest_force_ev_per_angstrom": 0.029, "relaxed_positions_of_atoms_that_moved_over_0.15_angstrom": {"La3": [10.98, 7.5, 4.66], "La7": [1.45, 6.66, 2.16], "La9": [10.25, 8.44, 9.77], "La13": [3.0, 2.05, 9.96], "La16": [8.42, 11.69, 2.7], "La21": [10.7, 5.96, 0.43], "La22": [4.56, 8.63, 2.3], "La27": [11.78, 10.65, 0.93], "La29": [1.22, 11.81, 10.0], "La31": [7.4, 8.59, 12.08], "O43": [2.77, 7.84, 3.77], "O48": [10.96, 5.49, 6.53], "O51": [10.08, 5.86, 2.64], "O58": [6.41, 7.15, 10.52], "O63": [5.7, 7.29, 4.11], "O64": [1.52, 10.35, 11.85], "O67": [8.86, 0.61, 4.27], "O69": [11.85, 8.61, 2.51], "O70": [11.27, 10.1, 8.56], "O76": [9.78, 9.68, 4.06], "O77": [2.09, 0.69, 8.08], "O79": [0.98, 4.2, 8.53], "O80": [11.21, 2.26, 8.18], "O82": [6.78, 11.24, 4.31], "O90": [8.71, 4.03, 4.91], "O91": [7.92, 9.11, 2.2], "O93": [10.14, 8.56, 0.32], "O94": [3.14, 4.81, 1.94], "O95": [2.39, 6.75, 7.46], "O100": [9.34, 12.42, 7.6], "O101": [3.11, 7.61, 0.8], "O103": [8.68, 7.07, 4.87], "O104": [11.75, 6.8, 10.19], "Pt106": [9.86, 8.92, 2.22]}}, {"charge": "+2", "unpaired_electrons": 0, "carriers": "on or beside the defect", "lowest_of_the_charges_tried_at_fermi_levels": "above 0.74 eV and below 2.10 eV", "formation_energy_in_r2scan_ev": -1.61, "correction_included_in_hse06_ev": 0.66, "bonds_of_the_added_Pt": "O at 2.02, O at 2.04, O at 2.08, O at 2.09 Å", "unpaired_electrons_tried_in_either_method": [0, 2], "starts": {"HSE06": 1, "r²SCAN": 12}, "largest_force_ev_per_angstrom": 0.018, "relaxed_positions_of_atoms_that_moved_over_0.15_angstrom": {"La3": [10.97, 7.56, 4.52], "La9": [10.26, 8.47, 9.77], "La16": [8.41, 11.66, 2.71], "La22": [4.61, 8.64, 2.28], "La27": [11.72, 10.6, 0.91], "La29": [1.19, 11.78, 10.0], "La31": [7.51, 8.61, 12.12], "O43": [2.8, 7.85, 3.76], "O48": [10.97, 5.4, 6.54], "O51": [10.1, 5.84, 2.64], "O63": [5.71, 7.27, 4.12], "O64": [1.49, 10.33, 11.85], "O69": [11.82, 8.49, 2.36], "O70": [11.28, 10.14, 8.54], "O76": [9.73, 9.71, 4.05], "O77": [2.07, 0.67, 8.09], "O79": [1.0, 4.18, 8.54], "O90": [8.69, 4.03, 4.89], "O91": [7.8, 9.26, 2.2], "O93": [10.05, 8.58, 0.12], "O94": [3.15, 4.8, 1.94], "O95": [2.38, 6.75, 7.45], "O100": [9.32, 12.42, 7.6], "O104": [11.81, 6.87, 10.14], "Pt106": [9.8, 8.93, 2.17]}}, {"charge": "+1", "unpaired_electrons": 1, "carriers": "on or beside the defect", "formation_energy_in_r2scan_ev": 0.07, "correction_included_in_hse06_ev": 0.27, "bonds_of_the_added_Pt": "O at 1.93, O at 1.95, La at 2.92, La at 3.37 Å", "atoms_with_most_spin": [{"atom": "Pt106", "spin": 0.6}, {"atom": "O93", "spin": 0.22, "from_the_added_atom_angstrom": 1.9, "bonds": "Pt at 1.93, La at 2.47, La at 2.56, La at 2.74 Å"}, {"atom": "O91", "spin": 0.2, "from_the_added_atom_angstrom": 1.9, "bonds": "Pt at 1.95, La at 2.63, La at 2.63, La at 2.79, La at 3.04, La at 3.07 Å"}], "other_minima": [{"uncorrected_energy_over_this_in_hse06_ev": 0.15, "unpaired_electrons": 1}], "unpaired_electrons_tried_in_either_method": [1, 3], "starts": {"HSE06": 2, "r²SCAN": 14}, "largest_force_ev_per_angstrom": 0.029, "relaxed_positions_of_atoms_that_moved_over_0.15_angstrom": {"La9": [10.23, 8.32, 9.87], "La10": [2.7, 11.71, 0.97], "La14": [11.21, 0.94, 3.47], "La16": [8.54, 11.61, 2.81], "La17": [4.64, 5.86, 11.98], "La20": [6.87, 8.59, 8.37], "La21": [10.73, 5.79, 0.34], "La22": [4.67, 8.57, 2.29], "La27": [11.84, 10.54, 1.11], "La29": [1.14, 11.73, 10.01], "La31": [7.12, 8.54, 11.85], "La32": [7.71, 6.18, 2.79], "La36": [8.02, 5.34, 10.32], "O44": [6.28, 4.11, 11.12], "O46": [8.92, 6.94, 11.64], "O47": [6.15, 6.6, 7.25], "O50": [8.84, 6.97, 8.64], "O51": [10.03, 5.97, 2.52], "O58": [6.24, 6.99, 10.37], "O63": [5.82, 7.23, 4.08], "O64": [1.54, 10.33, 11.88], "O65": [5.02, 9.8, 0.24], "O69": [12.61, 8.95, 2.78], "O70": [11.28, 10.1, 8.64], "O73": [5.98, 6.81, 1.22], "O74": [3.4, 6.79, 10.2], "O81": [6.49, 4.21, 2.52], "O83": [8.01, 13.01, 10.58], "O84": [10.24, 4.12, 11.21], "O85": [0.8, 11.44, 2.37], "O89": [8.27, 9.83, 10.17], "O91": [7.64, 9.2, 2.25], "O92": [10.45, 12.55, 1.8], "O93": [10.8, 8.53, 0.13], "O104": [11.7, 6.55, 10.05], "O105": [8.3, 9.88, 6.87], "Pt106": [9.31, 8.88, 1.31]}}, {"charge": "0", "unpaired_electrons": 0, "carriers": "on or beside the defect", "lowest_of_the_charges_tried_at_fermi_levels": "above 2.10 eV and below 4.36 eV", "formation_energy_in_r2scan_ev": 1.12, "bonds_of_the_added_Pt": "O at 2.03, O at 2.07, La at 2.81, La at 3.33 Å", "unpaired_electrons_tried_in_either_method": [0, 2], "starts": {"HSE06": 1, "r²SCAN": 22}, "largest_force_ev_per_angstrom": 0.035, "relaxed_positions_of_atoms_that_moved_over_0.15_angstrom": {"La3": [10.88, 8.0, 4.08], "La9": [10.3, 8.4, 9.86], "La17": [4.64, 5.9, 11.98], "La21": [10.74, 5.9, 0.37], "La22": [4.64, 8.61, 2.3], "La27": [11.78, 10.49, 1.07], "La29": [1.11, 11.73, 9.99], "La31": [7.15, 8.58, 11.95], "La32": [7.76, 6.28, 2.61], "O44": [6.26, 4.11, 11.08], "O46": [8.66, 6.67, 12.2], "O51": [10.13, 5.96, 2.57], "O58": [6.29, 7.04, 10.43], "O63": [5.77, 7.23, 4.11], "O64": [1.5, 10.34, 11.85], "O65": [5.01, 9.81, 0.24], "O69": [12.6, 8.94, 2.76], "O70": [11.3, 10.11, 8.64], "O73": [5.84, 6.83, 1.26], "O74": [3.42, 6.8, 10.17], "O76": [9.67, 10.02, 4.3], "O81": [6.59, 4.25, 2.53], "O84": [10.3, 4.14, 11.23], "O85": [0.73, 11.42, 2.34], "O89": [8.26, 9.82, 10.18], "O90": [8.71, 4.06, 4.94], "O91": [7.56, 9.09, 2.33], "O93": [10.85, 8.45, 0.0], "O104": [11.7, 6.57, 10.03], "Pt106": [9.32, 8.86, 1.26]}}, {"charge": "−1", "unpaired_electrons": 1, "carriers": "on or beside the defect", "lowest_of_the_charges_tried_at_fermi_levels": "above 4.36 eV", "formation_energy_in_r2scan_ev": 4.58, "correction_included_in_hse06_ev": -0.19, "bonds_of_the_added_Pt": "O at 2.13, La at 2.84, La at 3.08, La at 3.14, La at 3.33, La at 3.55 Å", "atoms_with_most_spin": [{"atom": "Pt106", "spin": 0.57}, {"atom": "O91", "spin": 0.15, "from_the_added_atom_angstrom": 2.1, "bonds": "Pt at 2.13, La at 2.49, La at 2.52, La at 2.57, La at 2.88 Å"}], "unpaired_electrons_tried_in_either_method": [1], "starts": {"HSE06": 2, "r²SCAN": 19}, "largest_force_ev_per_angstrom": 0.007, "relaxed_positions_of_atoms_that_moved_over_0.15_angstrom": {"La2": [9.73, 11.74, 9.85], "La9": [10.47, 8.24, 9.72], "La12": [0.62, 1.07, 6.28], "La13": [2.83, 2.21, 9.92], "La15": [5.79, 11.76, 10.64], "La16": [8.39, 11.7, 2.83], "La21": [10.74, 6.06, 0.53], "La26": [1.26, 5.12, 6.33], "La27": [11.85, 10.12, 0.88], "La28": [1.35, 5.82, 10.38], "La29": [1.12, 11.72, 9.95], "La31": [7.37, 8.64, 11.94], "La32": [7.7, 6.12, 2.94], "La34": [9.45, 2.32, 6.65], "La37": [11.31, 4.28, 8.83], "La38": [3.94, 2.39, 6.4], "La40": [7.24, 12.09, 6.85], "La42": [4.52, 4.87, 3.77], "O44": [6.38, 4.14, 11.15], "O46": [9.14, 7.08, 11.48], "O48": [10.85, 4.9, 6.62], "O50": [8.88, 6.91, 8.6], "O51": [10.06, 5.95, 2.69], "O55": [3.02, 4.04, 11.41], "O58": [6.33, 7.08, 10.43], "O60": [6.89, 2.15, 6.47], "O62": [1.7, 3.0, 5.84], "O64": [1.57, 10.25, 11.81], "O65": [5.1, 9.76, 0.11], "O68": [3.58, 12.63, 5.74], "O70": [11.36, 10.24, 8.64], "O72": [0.59, 5.13, 0.54], "O73": [6.13, 6.84, 1.23], "O74": [3.38, 6.79, 10.19], "O76": [9.64, 10.07, 4.34], "O78": [4.8, 2.56, 4.27], "O79": [1.23, 4.03, 8.88], "O80": [11.35, 2.1, 8.15], "O81": [6.45, 4.18, 2.6], "O82": [6.72, 11.64, 4.65], "O83": [7.88, 12.92, 10.32], "O89": [8.44, 9.78, 10.14], "O91": [7.16, 9.53, 2.45], "O92": [10.12, 12.88, 1.77], "O93": [11.74, 7.92, -0.53], "O95": [2.56, 6.82, 7.37], "O99": [5.55, 12.72, 8.33], "O100": [9.44, 12.52, 7.68], "O104": [12.23, 6.94, 8.85], "O105": [8.34, 9.93, 6.96], "Pt106": [9.1, 8.93, 1.82]}}]}